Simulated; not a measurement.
{"title": "On fluorinated monoclinic ZrO₂(-111), with 18.0 F per nm², TiCl₄ hands one Cl to one Zr atom, and leaves with one of the surface's halogen atoms", "sort": "barrier of a ligand exchange", "process": "A model of a step in thermal atomic layer etching. Materials and reagents are varied systematically, so this pair needn't be a known or workable etch.", "equation": "F* + TiCl₄ → Cl* + TiFCl₃", "notation": "A star marks what is bound to the surface. Each gas is the one written molecule, though some would condense or form dimers, as those of Al and Ga do strongly.", "surface": "fluorinated monoclinic ZrO₂(-111), with 18.0 F per nm². The reacting atom is one of the top Zr atoms, chosen for its bonds to F. It starts with 5 F and 3 O as neighbours, of which 1 F is terminal. Only paths that hand the ligand to that atom were searched.", "series": [{"series": "On fluorides and fluorinated surfaces, TiCl₄ hands one Cl to a metal atom, and leaves with one of the surface's halogen atoms", "what_changes": "the surface", "here": "fluorinated monoclinic ZrO₂(-111), with 18.0 F per nm²"}, {"series": "On fluorinated monoclinic ZrO₂(-111), with 18.0 F per nm², a reagent hands one Cl to one Zr atom, and leaves with one of the surface's halogen atoms", "what_changes": "the reagent", "here": "TiCl₄"}, {"series": "On fluorinated monoclinic ZrO₂(-111), with 18.0 F per nm², MCl₄ hands one Cl to one Zr atom, and leaves with one of the surface's halogen atoms", "what_changes": "the central atom M", "here": "Ti"}, {"series": "On fluorinated monoclinic ZrO₂(-111), with 18.0 F per nm², TiCl₄ hands one Cl after another to one Zr atom", "what_changes": "the number that the atom has already", "here": 0}, {"series": "On fluorinated monoclinic ZrO₂(-111), with 18.0 F per nm², TiL₄ hands one L to one Zr atom, and leaves with one of the surface's halogen atoms", "what_changes": "the ligand L", "here": "Cl"}], "method": {"slab": "The slab was cut from the bulk crystal, with 3 trilayers, of which the lowest is held. Some of the top layer's O were each exchanged for two F, at places that were sought with the learned potential PET-MAD and ranked in r²SCAN+rVV10. That layer is an oxyfluoride, with about a quarter of the F below the surface. Its back has the same ending, which is held too. For this record DFT relaxed all but the 48 held atoms of the slab's 132 (Zr₃₆O₄₈F₄₈), in a periodic cell of 11.97 by 12.18 Å at 114° (1.33 nm²) that is 27.5 Å high.", "dft": "Plane-wave PAW DFT, with a cutoff of 570 eV (around which the plane waves fade out), the Γ point alone, Gaussian smearing of 0.02 eV and a dipole correction. Each gas is one molecule in a box, at the same cutoff. Structures were converged on r²SCAN+rVV10's own forces, to 0.03 eV/Å unless a doubt says otherwise, by our optimiser, in which a learned potential only chooses the next point. Each energy is then a single point with a search for lower electronic states, magnetic ones included. The values in HSE06-D3(BJ), rev-vdW-DF2, RPBE and ωB97M-V are such single points on r²SCAN+rVV10's structures, and not those methods' own minima or saddles. RPBE has no dispersion term, so can put a state that dispersion binds, as it does a large adsorbed molecule, far too high.", "search": "Paths were searched with the potential PET-MAD (PET-MAD-S 1.6, learned from r²SCAN without spin), with D3(BJ) added. From 60 choices of reacting atoms it relaxed 202 poses with the bonds half made, tried to climb from 35 of them to saddles, and drove the bonds from 20 other starts, and found 24 paths, repeats included. The choices were of these sorts: Ti goes to a terminal F of the same Zr atom; Ti goes to a terminal F that isn't bonded to that Zr atom; Ti goes to a bridging F of the same Zr atom; Ti goes to a bridging F that isn't bonded to that Zr atom. 3 of the lowest paths were then tried in DFT. The record gives one that runs downhill from the gas if there is one, and otherwise the lowest, preferring those without side reactions. Each saddle has a negative curvature in DFT, and was followed down on both sides. A lower path, or another reaction altogether, may exist. Any barrier between the gas and the path's start wasn't searched for in DFT. Where a path's products lie above its saddle, it was ranked mostly by their energy in the potential. The potential also searched for deeper bound states, from about 30 starts in which the ligand had already passed. In r²SCAN+rVV10, none had a rise to the products over 0.1 eV above the path's largest.", "zero_point_terms": "They are harmonic, from the vibrations of 7 atoms at and around the reacting bonds, with all the others held.", "warnings": "The optimiser's points go through the program's interface for dynamics, which can warn of a trajectory's energy whenever the search jumps to an unrelated structure. A real change of electronic state at a given structure shows against its single point, and is then listed as a doubt."}, "known_errors": ["This sort missed our check against the temperatures at which chlorosilanes begin to exchange Cl for F on fluoride powders, which tests only an order. Over 14 cases, the path's highest point over the free reagent in r²SCAN+rVV10 put 16 of 22 like pairs (73%) in the measured order, where the mark was 75% and chance gives 50%. No other reagent or sort of surface was tested. Si(CH₃)₄, which doesn't react, lay above SiCl₄ on 5 of the 5 fluorides that have both values, where the mark was 5 of 6. No single step's measured barrier was found.", "A search with twice the effort and another seed led DFT to a highest saddle or a product over 0.1 eV lower in 8 of 28 repeated cases (by up to 1.19 eV), and to another sort of outcome in 3. On bare oxides alone, it found a lower one in 4 of 7. A finer k-mesh changed 14 cases' energies by 0.003 eV on average (0.4% of their mean size), and by at most 0.01.", "Molecules and crystals passed our check of the changes between like cases, against measured or tabulated enthalpies, which include the vibrations that these energies lack. r²SCAN+rVV10's mean errors, with their shares of the enthalpies' mean size, were 0.17 eV (5%) for 19 sublimations of halides, 0.10 eV (9%) for 13 gaseous dimers and adducts, 0.31 eV (33%) for 9 gas reactions that each exchange two to four F for Cl (half of it from InF₃ alone) and 0.33 eV (35%) for 4 reactions that form gaseous acetylacetonates. In the first two groups its values mostly lie above the enthalpies. On r²SCAN+rVV10's structures the four shares were 4, 8, 50 and 52% in HSE06-D3(BJ); 11, 10, 39 and 46% in rev-vdW-DF2; 43, 42, 41 and 53% in RPBE; 4, 5, 35 and 24% in ωB97M-V.", "Energies are electronic ones, extrapolated to no smearing, with no zero-point, thermal or entropy terms and no spin–orbit coupling. They hold for this slab and coverage, and the slab's size wasn't varied for this case."], "doubts": ["Some of these results are doubtful; see the notes after them."], "reacting_bonds": {"site_and_mechanism": "Ti goes to a terminal F of the same Zr atom", "bonds_to_form": ["Cl136–Zr112", "Ti133–F131"], "bonds_to_break": ["Ti133–Cl136"], "bonds_free_to_break_or_stay": ["F131–Zr112"]}, "outcome": "One saddle was found on the path. The step's largest rise is from the adsorbed complex to the products apart.", "values": [{"quantity": "barrier", "definition": "The energy of the saddle less that of the adsorbed complex. The path itself starts 0.53 eV above the latter, and no barrier between those two was calculated.", "eV": {"r²SCAN+rVV10": 0.83, "HSE06-D3(BJ)": 0.86, "rev-vdW-DF2": 0.61, "RPBE": -0.08, "ωB97M-V": 0.89}, "agreement": "The slab's 4 methods with dispersion span 0.28 eV, or 34% of r²SCAN+rVV10's value. RPBE, without dispersion, has the opposite sign to r²SCAN+rVV10.", "zero_point_term_to_add_eV": {"r²SCAN+rVV10": -0.02}}, {"quantity": "saddle's energy from the gas", "definition": "The energy of the saddle less that of the reactants apart. It's negative where the saddle lies below the gas's level.", "eV": {"r²SCAN+rVV10": -0.16, "HSE06-D3(BJ)": -0.27, "rev-vdW-DF2": 0.1, "RPBE": 1.44, "ωB97M-V": -0.23}, "agreement": "The slab's 4 methods with dispersion disagree on the sign, and span 0.37 eV, at least twice the size of r²SCAN+rVV10's value. RPBE, without dispersion, has the opposite sign to r²SCAN+rVV10.", "zero_point_term_to_add_eV": {"r²SCAN+rVV10": 0.02}}, {"quantity": "reverse barrier", "definition": "The energy of the saddle less that of the path's end.", "eV": {"r²SCAN+rVV10": 0.32, "HSE06-D3(BJ)": 0.38, "rev-vdW-DF2": 0.28, "RPBE": 0.13, "ωB97M-V": 0.34}, "agreement": "The slab's 4 methods with dispersion span 0.10 eV, or 31% of r²SCAN+rVV10's value.", "zero_point_term_to_add_eV": {"r²SCAN+rVV10": -0.01}}, {"quantity": "largest rise", "definition": "Each method's own largest rise from one state to a later one, between the reactants and the products, among the states that it calculated. In r²SCAN+rVV10 it's from the adsorbed complex to the products apart.", "eV": {"r²SCAN+rVV10": 1.99, "HSE06-D3(BJ)": 2.02, "rev-vdW-DF2": 1.48, "RPBE": 1.52, "ωB97M-V": 2.05}, "agreement": "The slab's 4 methods with dispersion span 0.57 eV, or 29% of r²SCAN+rVV10's value.", "zero_point_term_to_add_eV": {"r²SCAN+rVV10": -0.04}}, {"quantity": "adsorption energy", "definition": "The energy of the adsorbed complex less that of the reactants apart. It's negative where the gas binds. That state is a chemically bound adduct, with Ti133–F129 formed. Only places near the reacting sites were searched.", "eV": {"r²SCAN+rVV10": -1.0, "HSE06-D3(BJ)": -1.13, "rev-vdW-DF2": -0.51, "RPBE": 1.52, "ωB97M-V": -1.12}, "agreement": "The slab's 4 methods with dispersion agree on the sign, and span 0.62 eV, or 62% of r²SCAN+rVV10's value. RPBE, without dispersion, has the opposite sign to r²SCAN+rVV10.", "zero_point_term_to_add_eV": {"r²SCAN+rVV10": 0.04}}, {"quantity": "reaction energy", "definition": "The energy of the products apart less that of the reactants apart. It's negative where the step releases energy. The surface after was relaxed from this path's end, and may not be in its lowest form.", "eV": {"r²SCAN+rVV10": 0.99, "HSE06-D3(BJ)": 0.9, "rev-vdW-DF2": 0.97, "RPBE": 1.25, "ωB97M-V": 0.94}, "agreement": "The slab's 4 methods with dispersion agree on the sign, and span 0.09 eV, or 9% of r²SCAN+rVV10's value. RPBE, without dispersion, has the same sign as r²SCAN+rVV10.", "zero_point_term_to_add_eV": {"r²SCAN+rVV10": 0.0}}, {"quantity": "reaction energy before anything leaves", "definition": "The energy of the path's end less that of the reactants apart.", "eV": {"r²SCAN+rVV10": -0.49, "HSE06-D3(BJ)": -0.65, "rev-vdW-DF2": -0.17, "RPBE": 1.31, "ωB97M-V": -0.57}, "agreement": "The slab's 4 methods with dispersion agree on the sign, and span 0.48 eV, or 98% of r²SCAN+rVV10's value. RPBE, without dispersion, has the opposite sign to r²SCAN+rVV10.", "zero_point_term_to_add_eV": {"r²SCAN+rVV10": 0.03}}, {"quantity": "desorption energy of what leaves", "definition": "The energy of the products apart less that of the path's end. It includes the surface's relaxation afterwards, and no barrier to it was searched for.", "eV": {"r²SCAN+rVV10": 1.48, "HSE06-D3(BJ)": 1.55, "rev-vdW-DF2": 1.14, "RPBE": -0.06, "ωB97M-V": 1.51}, "agreement": "The slab's 4 methods with dispersion agree on the sign, and span 0.41 eV, or 28% of r²SCAN+rVV10's value. RPBE, without dispersion, has the opposite sign to r²SCAN+rVV10.", "zero_point_term_to_add_eV": {"r²SCAN+rVV10": -0.03}}, {"quantity": "reaction energy once the surface has settled", "definition": "The same equation's energy, with the surface after in the lowest form that a separate search found for the ligand on that atom. It was relaxed by DFT, at a cutoff of 570 eV throughout, and no path to it was calculated. This record's doubts don't cover that form.", "eV": {"r²SCAN+rVV10": 0.19, "rev-vdW-DF2": 0.19, "RPBE": 0.3, "HSE06-D3(BJ)": 0.13, "ωB97M-V": 0.16}, "agreement": "The slab's 4 methods with dispersion agree on the sign, and span 0.06 eV, or 32% of r²SCAN+rVV10's value. RPBE, without dispersion, has the same sign as r²SCAN+rVV10."}], "rate_constants": {"about": "log₁₀ of rates in s⁻¹ over one saddle at one site, by harmonic transition-state theory. Each takes its method's energies, and r²SCAN+rVV10's quantum vibrations of the atoms that the zero-point terms cover, with those under 50 cm⁻¹ raised to that. The spread is that of the methods with dispersion. It isn't the whole error, since tunnelling, other paths, anharmonic motion and the other atoms' entropy are left out. None is given where a barrier is too low for the theory, or from a molecule that the method binds by under 3kT. They haven't been checked against measurements, and aren't rates of growth or etching.", "tables": [{"of": "From the gas over the saddle. It's for a free site and an ideal gas at 1 Torr, and holds while adsorbed molecules mostly desorb again. None is given where they would mostly fill the site. The products lie above this saddle, so the whole step can be far slower.", "rates": [{"celsius": 150, "log10_per_second": {"r²SCAN+rVV10": 1.3, "HSE06-D3(BJ)": 2.5, "rev-vdW-DF2": -1.9, "RPBE": -17.8, "ωB97M-V": 2.0}, "spread_in_decades": 4.4}, {"celsius": 250, "log10_per_second": {"r²SCAN+rVV10": 1.1, "HSE06-D3(BJ)": 2.1, "rev-vdW-DF2": -1.5, "RPBE": -14.3, "ωB97M-V": 1.7}, "spread_in_decades": 3.6}, {"celsius": 350, "log10_per_second": {"r²SCAN+rVV10": 1.0, "HSE06-D3(BJ)": 1.8, "rev-vdW-DF2": -1.2, "RPBE": -12.0, "ωB97M-V": 1.5}, "spread_in_decades": 3.0}]}, {"of": "From the adsorbed complex over the saddle. The molecule can desorb instead, so this doesn't rank gases by how readily they react. The products lie above this saddle, so the whole step can be far slower.", "rates": [{"celsius": 150, "log10_per_second": {"r²SCAN+rVV10": 3.5, "HSE06-D3(BJ)": 3.2, "rev-vdW-DF2": 6.1, "RPBE": null, "ωB97M-V": 2.8}, "spread_in_decades": 3.3}, {"celsius": 250, "log10_per_second": {"r²SCAN+rVV10": 5.4, "HSE06-D3(BJ)": 5.2, "rev-vdW-DF2": 7.5, "RPBE": null, "ωB97M-V": 4.9}, "spread_in_decades": 2.6}, {"celsius": 350, "log10_per_second": {"r²SCAN+rVV10": 6.7, "HSE06-D3(BJ)": 6.5, "rev-vdW-DF2": 8.5, "RPBE": null, "ωB97M-V": 6.2}, "spread_in_decades": 2.3}]}, {"of": "Backwards from the path's end over the saddle. The molecule can desorb instead, so this doesn't rank gases by how readily they react.", "rates": [{"celsius": 150, "log10_per_second": {"r²SCAN+rVV10": 8.9, "HSE06-D3(BJ)": 8.2, "rev-vdW-DF2": 9.5, "RPBE": null, "ωB97M-V": 8.7}, "spread_in_decades": 1.3}, {"celsius": 250, "log10_per_second": {"r²SCAN+rVV10": 9.7, "HSE06-D3(BJ)": 9.1, "rev-vdW-DF2": 10.1, "RPBE": null, "ωB97M-V": 9.5}, "spread_in_decades": 1.0}, {"celsius": 350, "log10_per_second": {"r²SCAN+rVV10": 10.2, "HSE06-D3(BJ)": 9.7, "rev-vdW-DF2": 10.6, "RPBE": null, "ωB97M-V": 10.0}, "spread_in_decades": 0.9}]}]}, "notes": ["The potential also found a route to the products apart with no saddle, whose top it puts at +0.6 eV, so the gas may be able to leave without crossing this one.", "The bond Ti133–F131 is already made at the path's start, so the reagent is chemically bound there, and any barrier to that bond's forming is unknown."], "states": {"about": "All of these are r²SCAN+rVV10's, unless a key names another method. An atom's number is its place in the cell, and a bonded neighbour is any atom within about 1.3 times the sum of the covalent radii, which at a saddle can be a mere contact. Energies count from the surface before the step, with any arriving gas far away. An imaginary wavenumber is from DFT's curvature along a direction that the optimiser's model gave, so its size is a lower limit. A slab's gap and edges are those of the whole thin slab at its k-points, surface states and underside included, so they aren't the material's own. Where a molecule has no bound empty level, its LUMO is a state of its box. The dipole is the whole cell's, and is positive where its positive end is on top.", "in_order": [{"state": "the surface before the step", "is": "a minimum", "lengths_Å": {"F131–Zr112": 1.89}, "bonded_neighbours_Å": {"Zr112": "F131 1.89, F102 2.20, F118 2.23, F121 2.33, F117 2.41, O109 2.03, O88 2.17, O86 2.19", "F131": "Zr112 1.89"}, "bader_charges_e": {"Zr112": 2.78, "F131": -0.65}, "gap_eV": {"r²SCAN+rVV10": 4.72, "HSE06-D3(BJ)": 5.87}, "band_edges_from_the_vacuum_eV": {"r²SCAN+rVV10": {"highest_filled": -9.63, "lowest_empty": -4.91}, "HSE06-D3(BJ)": {"highest_filled": -10.51, "lowest_empty": -4.64}}, "dipole_e_Å": 0.02}, {"state": "the arriving gas", "is": "a molecule of TiCl₄", "lengths_Å": {"Ti133–Cl136": 2.17}, "bonded_neighbours_Å": {"Ti133": "Cl134 2.17, Cl137 2.17, Cl136 2.17, Cl135 2.17", "Cl136": "Ti133 2.17"}, "bader_charges_e": {"Ti133": 2.03, "Cl136": -0.51}, "homo_lumo_gap_eV": {"r²SCAN+rVV10": 4.07, "HSE06-D3(BJ)": 5.11}}, {"state": "the adsorbed complex", "is": "a minimum off the path, the lowest that was found with the gas whole, which may lie at another site", "energy_eV": -1.0, "lengths_Å": {"Ti133–Cl136": 2.16, "Ti133–F129": 2.04, "Cl134–Zr112": 2.62}, "bonded_neighbours_Å": {"Zr112": "O86 2.07, O88 2.07, O109 2.12, F131 2.12, F121 2.17, F102 2.22, F117 2.53, Cl134 2.62", "F129": "Zr108 2.02, Ti133 2.04", "Ti133": "F129 2.04, F118 2.09, Cl136 2.16, Cl137 2.17, Cl135 2.33, Cl134 2.43", "Cl134": "Ti133 2.43, Zr112 2.62", "Cl136": "Ti133 2.16"}, "bader_charges_e": {"Zr112": 2.73, "F129": -0.73, "Ti133": 2.17, "Cl134": -0.58, "Cl136": -0.43, "sum over the atoms from the gas": 0.13}, "gap_eV": {"r²SCAN+rVV10": 3.2, "HSE06-D3(BJ)": 4.26}, "dipole_e_Å": 0.17, "other_bonds_since_the_reactants": "Zr99–F122, Zr103–F128, Zr103–F131, Zr104–Cl135, Zr112–Cl134, F118–Ti133 and F129–Ti133 formed, and F100–Zr103, Zr108–F126 and Zr112–F118 parted"}, {"state": "the path's start", "is": "a minimum", "energy_eV": -0.47, "lengths_Å": {"Cl136–Zr112": 3.65, "Ti133–F131": 2.31, "Ti133–Cl136": 2.23, "F131–Zr112": 1.95}}, {"state": "the saddle", "is": "a saddle", "energy_eV": -0.16, "lengths_Å": {"Cl136–Zr112": 2.74, "Ti133–F131": 1.9, "Ti133–Cl136": 2.96, "F131–Zr112": 2.17}, "angles_deg": {"Ti133–Cl136–Zr112": 81, "F131–Zr112–Cl136": 70, "Cl136–Ti133–F131": 68, "Zr112–F131–Ti133": 132}, "imaginary_wavenumber_per_cm": 44, "bonded_neighbours_Å": {"Zr112": "O109 2.04, O88 2.12, O86 2.14, F131 2.17, F121 2.22, F118 2.23, F102 2.23, F117 2.54, Cl136 2.74", "F131": "Ti133 1.90, Zr112 2.17", "Ti133": "F131 1.90, Cl134 2.16, Cl137 2.16, Cl135 2.17, Cl136 2.96", "Cl136": "Zr112 2.74, Zr103 2.81, Ti133 2.96"}, "bader_charges_e": {"Zr112": 2.76, "F131": -0.71, "Ti133": 2.12, "Cl136": -0.65}, "gap_eV": {"r²SCAN+rVV10": 3.34, "HSE06-D3(BJ)": 4.45}, "dipole_e_Å": 0.36, "other_bonds_since_the_reactants": "Zr103–Cl136 formed"}, {"state": "the path's end", "is": "a minimum", "energy_eV": -0.49, "lengths_Å": {"Cl136–Zr112": 2.68, "Ti133–F131": 1.96, "Ti133–Cl136": 3.92, "F131–Zr112": 2.13}, "bonded_neighbours_Å": {"Zr112": "O109 2.08, O86 2.13, O88 2.15, F131 2.13, F121 2.22, F118 2.26, F102 2.29, F117 2.53, Cl136 2.68", "F131": "Ti133 1.96, Zr112 2.13", "Ti133": "F131 1.96, F129 2.08, Cl137 2.16, Cl134 2.18, Cl135 2.19", "Cl136": "Zr103 2.63, Zr112 2.68"}, "bader_charges_e": {"Zr112": 2.76, "F131": -0.73, "Ti133": 2.16, "Cl136": -0.61}, "gap_eV": {"r²SCAN+rVV10": 3.4, "HSE06-D3(BJ)": 4.45}, "dipole_e_Å": 0.09, "other_bonds_since_the_reactants": "Zr103–Cl136 and F129–Ti133 formed, and Zr108–F126 parted"}, {"state": "the surface after the step", "is": "a minimum", "lengths_Å": {"Cl136–Zr112": 2.6}, "bonded_neighbours_Å": {"Zr112": "O109 2.04, O86 2.07, O88 2.09, F118 2.21, F102 2.26, F121 2.26, F117 2.45, Cl136 2.60", "Cl136": "Zr112 2.60, Zr103 2.75"}, "bader_charges_e": {"Zr112": 2.72, "Cl136": -0.62}, "gap_eV": {"r²SCAN+rVV10": 4.07, "HSE06-D3(BJ)": 5.1}, "band_edges_from_the_vacuum_eV": {"r²SCAN+rVV10": {"highest_filled": -8.93, "lowest_empty": -4.87}, "HSE06-D3(BJ)": {"highest_filled": -9.67, "lowest_empty": -4.57}}, "dipole_e_Å": 0.1, "other_bonds_since_the_reactants": "Zr103–Cl136 formed, and Zr108–F126 parted"}, {"state": "the leaving gas", "is": "a molecule of TiCl₃F", "lengths_Å": {"Ti133–F131": 1.74}, "bonded_neighbours_Å": {"F131": "Ti133 1.74", "Ti133": "F131 1.74, Cl134 2.18, Cl135 2.18, Cl137 2.18"}, "bader_charges_e": {"F131": -0.59, "Ti133": 2.13}, "homo_lumo_gap_eV": {"r²SCAN+rVV10": 4.17, "HSE06-D3(BJ)": 5.21}}]}, "structures": {"about": "Positions in Å of the reacting groups and the atoms that hold them, with the vacuum along +z. The minima and saddles are r²SCAN+rVV10's. The slab is periodic in its plane, so two bonded atoms may be printed a cell apart.", "the path's start": "Zr103 -1.83 -0.35 14.63; Zr112 -1.42 3.37 15.07; F129 1.79 4.51 16.29; F131 -1.02 4.02 16.87; Ti133 -1.56 3.65 19.08; Cl134 -2.13 3.24 21.15; Cl135 0.52 4.25 19.35; Cl136 -1.94 1.62 18.23; Cl137 -2.97 5.29 18.64", "the saddle": "Zr103 -1.85 -0.29 14.73; Zr112 -1.46 3.27 15.04; F129 1.79 4.62 16.37; F131 -0.96 4.14 16.96; Ti133 -0.08 3.42 18.48; Cl134 -1.53 2.92 20.00; Cl135 1.55 2.00 18.59; Cl136 -1.58 1.35 16.99; Cl137 0.75 5.25 19.26", "the path's end": "Zr103 -1.87 -0.26 14.77; Zr112 -1.44 3.28 15.07; F129 1.59 4.87 16.37; F131 -0.84 4.21 16.89; Ti133 0.67 4.27 18.14; Cl134 -0.64 3.46 19.69; Cl135 2.36 2.90 18.37; Cl136 -1.52 1.28 16.87; Cl137 1.23 6.15 19.05"}, "notes_on_the_results": {"doubts": ["The path's start lies 0.53 eV above the adsorbed complex. No path up to it was converged, so a higher saddle may lie there.", "By the surface after the step, Zr108–F126 parted too. The equation doesn't show that, and the energies include it.", "This path leaves the surface 0.80 eV above its lowest form, so its reaction energy, and any rise to its products, overstate what the exchange has to cost."]}, "run_times": ["search for a molecule's low forms with the learned potential OrbMol-v2, 2 runs (5 atoms): 14 to 16 s each on 8 vCPUs (AMD EPYC).", "search for the step's paths with the learned potential PET-MAD and D3(BJ) (137 atoms): 11,195 s on 16 vCPUs (AMD EPYC).", "r²SCAN+rVV10 relaxation, with the learned potential PET-MAD choosing the steps, 13 runs (132 to 137 atoms): 41 to 218 s each on 16 vCPUs (AMD EPYC, Intel Xeon).", "r²SCAN+rVV10 single point, with a search for lower electronic states, 16 runs (132 to 137 atoms): 85 to 305 s each on 16 vCPUs (AMD EPYC, Intel Xeon).", "r²SCAN+rVV10 relaxation of a molecule in the DFT code, with the learned potential PET-MAD choosing the steps, 3 runs (5 atoms): 19 to 22 s each on 8 vCPUs (AMD EPYC).", "r²SCAN+rVV10 single point of a molecule in the DFT code, with a search for lower electronic states, 5 runs (5 atoms): 27 to 44 s each on 8 vCPUs (AMD EPYC).", "r²SCAN+rVV10 search for saddles and their ends in the DFT code, with the learned potential PET-MAD choosing the steps (137 atoms): 8,907 s on 16 vCPUs (Intel Xeon).", "rev-vdW-DF2 single point of a molecule in the DFT code, with a search for lower electronic states, 4 runs (5 atoms): 15 to 27 s each on 8 vCPUs (AMD EPYC).", "RPBE single point of a molecule in the DFT code, with a search for lower electronic states, 4 runs (5 atoms): 8 to 14 s each on 8 vCPUs (AMD EPYC).", "HSE06-D3(BJ) single point of a molecule in the DFT code, with a search for lower electronic states, 2 runs (5 atoms): 21 to 23 s each on 8 vCPUs (AMD EPYC).", "ωB97M-V single point of a molecule in the DFT code, with a search for lower electronic states, 2 runs (5 atoms): 53 to 58 s each on 8 vCPUs (AMD EPYC).", "rev-vdW-DF2 single point, with a search for lower electronic states, 3 runs (132 atoms): 43 to 47 s each on 16 vCPUs (AMD EPYC).", "RPBE single point, with a search for lower electronic states, 3 runs (132 atoms): 34 to 40 s each on 16 vCPUs (AMD EPYC).", "HSE06-D3(BJ) single point, with a search for lower electronic states, 3 runs (132 atoms): 19 to 21 s each on one H200.", "ωB97M-V single point, with a search for lower electronic states, 3 runs (132 atoms): 42 to 47 s each on one H200.", "rev-vdW-DF2 single points on 4 structures in the DFT code, with a search for lower electronic states (137 atoms): 199 s on 16 vCPUs (AMD EPYC).", "RPBE single points on 4 structures in the DFT code, with a search for lower electronic states (137 atoms): 159 s on 16 vCPUs (AMD EPYC).", "HSE06-D3(BJ) single points on 4 structures in the DFT code, with a search for lower electronic states (137 atoms): 67 s on one H200.", "ωB97M-V single points on 4 structures in the DFT code, with a search for lower electronic states (137 atoms): 165 s on one H200.", "r²SCAN+rVV10 force constants by finite differences in the DFT code, 5 runs (132 to 137 atoms): 98 to 548 s each on 16 vCPUs (AMD EPYC, Intel Xeon).", "r²SCAN+rVV10 force constants by finite differences in the DFT code, 2 runs (5 atoms): 84 to 97 s each on 8 vCPUs (AMD EPYC).", "search for bound states with the learned potential PET-MAD and D3(BJ) (137 atoms): 300 s on 16 vCPUs (Intel Xeon).", "search for low forms with the learned potential PET-MAD and D3(BJ) (132 atoms): 1,340 s on 16 vCPUs (Intel Xeon).", "r²SCAN+rVV10 relaxation of a molecule in the DFT code, with the learned potential OrbMol-v2 choosing the steps, 2 runs (5 atoms): 15 to 17 s each on 16 vCPUs (AMD EPYC).", "HSE06-D3(BJ) single point of a molecule in the DFT code, with a search for lower electronic states (5 atoms): 10 s on one H100.", "ωB97M-V single point of a molecule in the DFT code, with a search for lower electronic states, 2 runs (5 atoms): 13 to 16 s each on one H200.", "HSE06-D3(BJ) single point of a molecule in the DFT code, with a search for lower electronic states (5 atoms): 14 s on one H200."]}